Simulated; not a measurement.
{"formula": "Ag2GeO2F2", "space_group": "C2/m", "property": "dielectric response", "method": {"name": "r²SCAN perturbation theory, at 0 K", "program": "dft"}, "notes": ["In our tests on crystals that have gaps under 1.5 eV and no Pb or Bi, the electronic permittivity was up to 40% off.", "The indices and the reflectance, at normal incidence, hold well below the gap and above the vibrations, and the polarisability is by Clausius and Mossotti's relation. A single permittivity is a mean over directions, and the single index and the reflectance follow from the mean electronic permittivity. The principal indices are listed lowest first, and the birefringence is their spread.", "Tensors have x along a and y in the plane of a and b, and a Born tensor is that of the atom at its site's listed position, with a row for each direction of the field.", "The listed frequencies are harmonic, at Γ and transverse, with each degenerate set given once, and a negative one is imaginary. Stability away from Γ wasn't calculated.", "The remaining notes are on the crystal's structure and ground state.", "r²SCAN puts Cu's and Ag's filled d levels too high, so such a compound's gap is typically 0.8 to 1.5 eV too narrow, and can close."], "caution": "Some of these results are doubtful; see the notes after them.", "structure": {"cell": {"a": 10.661, "b": 2.803, "c": 6.484, "beta": 118.59}, "sites": [["Ag", "4i", 0.1542, 0, 0.6872], ["Ge", "2a", 0, 0, 0], ["O", "4i", 0.3996, 0, 0.0495], ["F", "4i", 0.1359, 0, 0.3203]], "relaxed_in": "r²SCAN", "starting_structure": "a calculated one from the Alexandria database"}, "values": {"static_permittivity": null, "electronic_permittivity": 4.24, "ionic_permittivity": null, "refractive_index": 2.06, "principal_refractive_indices": [2.003, 2.07, 2.103], "birefringence": 0.1, "reflectance_below_the_gap": 0.12, "electronic_polarisability_Å3_per_formula_unit": 10.5, "static_permittivity_tensor": null, "electronic_permittivity_tensor": [[4.16, 0, -0.2], [0, 4.29, 0], [-0.2, 0, 4.27]], "born_charges_e": [{"site": "Ag", "mean": 1.4, "tensor": [[1.57, 0, -0.25], [0, 1.05, 0], [-0.28, 0, 1.6]]}, {"site": "Ge", "mean": 3.9, "tensor": [[3.66, 0, -0.04], [0, 4.46, 0], [-0.28, 0, 3.57]]}, {"site": "O", "mean": -1.97, "tensor": [[-2.1, 0, 0.18], [0, -2.36, 0], [0.43, 0, -1.45]]}, {"site": "F", "mean": -1.38, "tensor": [[-1.3, 0, 0.09], [0, -0.91, 0], [-0.01, 0, -1.93]]}], "infrared_active_frequencies_cm-1": [-46, 117, 199, 212, 296, 403, 474, 477, 520], "permittivity_that_each_adds": null, "other_optical_frequencies_cm-1": [-30, 74, 105, 163, 207, 371, 390, 469, 654], "highest_polar_longitudinal_frequency_cm-1": 624}, "ground_state": {"method": "r²SCAN", "program": "dft", "energy_above_hull_meV_per_atom": 32, "magnetic_order": "none"}, "notes_on_the_results": {"notes": ["The least direct gap is only 1.26 eV in r²SCAN, whose gaps are usually too narrow, so the electronic permittivity and the figures that grow with it may be too large. In our tests r²SCAN's ε∞ was 7% above measurement in GaAs, but 29% in Cu₂O, whose band edge has d states.", "The static permittivity is too unsure to count as a result. A vibration at Γ is imaginary, at 46i cm⁻¹, so in r²SCAN the crystal would distort, unless zero-point motion or heat holds it. The ions' response holds only at a minimum. Moving the atoms along the vibration at 46i cm⁻¹ would lower the space group to C2. From the electrons and the real vibrations alone, the static permittivity would be 8.70 along b, and from 9.11 to 11.6 in the plane of a and c, with a mean of 9.79. That leaves out a polar vibration that came out imaginary or at zero, so a real crystal's value may be far higher for a field along that vibration's dipole.", "The lowest optical vibration's kinetic energy is 40% Ag, 30% Ge, 16% F and 15% O, and the highest one's 95% O.", "The structure's symmetry forbids piezoelectricity."], "on_the_method": {"known_error": "In our tests against measurements, in r²SCAN, electronic permittivities under 5, in transition metals' compounds, were typically 10% off (4 crystals)."}}, "run_times": {"this_property": ["r²SCAN DFPT Γ-point phonons, permittivity and Born charges with their ground state (7 atoms, 288 k-points, further k-points of its own for the field's response): 71 s on 16 vCPUs (Intel Xeon)."]}}